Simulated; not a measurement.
{"formula": "PdCuAg4", "space_group": "C2/m", "property": "relaxed structure and formation energy", "method": {"name": "r²SCAN", "program": "dft", "known_error": "On alloys and other crystals with few anions or none in our tests, it missed measured formation enthalpies by 0.05 eV per atom and volumes by 1.5% on average. Its competing phases and elements may have used any of our builds. Put on one zero, their energies agreed within 0.13 meV per atom in nine of ten, but about one magnetic run in fifty ended in another state."}, "notes": ["A learned potential took the relaxation's first steps, and DFT finished it. No distortion of lower symmetry was looked for, except any that an order of spins or orbitals brings, so the crystal may be unstable against one.", "The hull is built from a list of measured and predicted phases of these elements, in the same method. Most of those were relaxed by a learned potential and then loosely by DFT, which in a few left the potential's cell as it was.", "In our tests the cohesive energies of 22 transition metals missed by 0.4 eV per atom on average, and a compound carries its elements' errors in proportion.", "The states at the Fermi level are averaged over about 0.1 eV.", "A label such as Ag1 counts that element's sites, in the structure's order.", "The formation energy is relative to fcc Pd (ferromagnetic in r²SCAN, unlike the real metal; the moments lower that metal by about 10 meV per Pd atom), fcc Cu and fcc Ag.", "Our list of phases has no other structure of this formula, so none was compared."], "structure": {"cell": {"a": 4.889, "b": 8.503, "c": 4.886, "beta": 109.82}, "sites": [["Pd", "2a", 0, 0, 0], ["Cu", "2d", 0, 0.5, 0.5], ["Ag", "4g", 0, 0.3368, 0], ["Ag", "4h", 0, 0.1654, 0.5]], "relaxed_in": "r²SCAN", "before_relaxation": {"source": "a calculated one from the Alexandria database", "space_group": "C2/m", "cell": {"a": 4.945, "b": 8.605, "c": 4.955, "beta": 109.07}, "sites": [["Pd", "2a", 0, 0, 0], ["Cu", "2d", 0, 0.5, 0.5], ["Ag", "4g", 0, 0.3367, 0], ["Ag", "4h", 0, 0.165, 0.5]]}}, "values": {"formation_energy_eV_per_atom": 0.007, "energy_above_hull_meV_per_atom": 64, "cohesive_energy_eV_per_atom": 3.24, "band_gap_eV": 0.0, "states_at_fermi_level_per_eV_per_atom": 0.28, "unenhanced_sommerfeld_coefficient_mJ_per_K2_per_mol_of_atoms": 0.66, "density_g_per_cm3": 10.45, "volume_Å3_per_atom": 15.92, "magnetic_order": "none", "dimensions_of_bonding": 3, "is_polar": false, "nearest_neighbours_Å": {"Ag–Ag": 2.77, "Cu–Ag": 2.81, "Pd–Cu": 2.81}, "neighbours": {"Pd": "2 Cu at 2.81 Å and 10 Ag (4 at 2.81, 4 at 2.82 and 2 at 2.86 Å) [cuboctahedron]", "Cu": "10 Ag (4 at 2.81, 4 at 2.82 and 2 at 2.85 Å) and 2 Pd at 2.81 Å [cuboctahedron]", "Ag1": "7 Ag at 2.77 to 2.86 Å, 2 Cu at 2.81 Å and 3 Pd (2 at 2.81 and 1 at 2.86 Å) [cuboctahedron]", "Ag2": "7 Ag (3 at 2.81 and 4 at 2.84 Å), 2 Pd at 2.82 Å and 3 Cu (2 at 2.82 and 1 at 2.85 Å) [cuboctahedron]"}, "lowest_mixture_of_other_formulas": [{"formula": "PdAg7", "space_group": "Fm-3m", "share_of_atoms": 0.444, "formation_energy_eV_per_atom": -0.039, "structure_is_from": "Alexandria"}, {"formula": "PdAg5", "space_group": "Cmmm", "share_of_atoms": 0.333, "formation_energy_eV_per_atom": -0.052, "structure_is_from": "Alexandria"}, {"formula": "PdCu3", "space_group": "P4/mmm", "share_of_atoms": 0.222, "formation_energy_eV_per_atom": -0.102, "structure_is_from": "the Materials Project"}], "energy_above_that_mixture_meV_per_atom": 64}, "notes_on_the_results": {"notes": ["No lower state came from starting with parallel or opposed spins."]}, "run_times": {"relaxation_and_ground_state": ["The learned potential PET-MAD, first guess at the structure, which DFT may not use (6 atoms): 10 s on 4 vCPUs (AMD EPYC).", "r²SCAN single point, 10 runs (6 atoms): from 8 s (96 k-points, spin-polarised) to 29 s (10×10×10 k-mesh) on 4 vCPUs (AMD EPYC), summing to 2.1 min.", "r²SCAN single point, 4 runs (12 atoms, spin-polarised, light settings): from 11 s (196 k-points) to 16 s (180 k-points) on 16 vCPUs (AMD EPYC), summing to 54 s.", "r²SCAN relaxation, 2 runs (6 atoms): 9 s (448 k-points, 5 steps) and 13 s (10×10×10 k-mesh, 4 steps) on 16 vCPUs (AMD EPYC).", "r²SCAN single point with band energies (6 atoms, 8×8×8 k-mesh, bands at 654 k-points): 11 s on 16 vCPUs (Intel Xeon).", "Together these used 32 vCPU-minutes."]}}